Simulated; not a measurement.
{"series": "Loss of NEt2 from Hf(NEt2)3Z as a radical, in the gas", "what_changes": "the ligand Z, which stays", "about": "These values are gathered from the members' own records, and the series may have further members that aren't given here. A pair of members is compared in the methods that have both. The methods disagree on it if two put it in opposite orders, each by more than any stated margin, and it's otherwise too close to tell if one is within that margin. Signs are counted likewise. A percentage is null where the mean size is within the margin. Agreement between methods doesn't show that they're right.", "quantities": [{"quantity": "the reaction's enthalpy at 298 K, in kJ/mol", "methods_and_checks": ["Single points, in Gaussian bases, on PBE0-D3(BJ) structures, with shared vibrational and spin–orbit terms. CCSD(T) is in a triple-zeta basis, with MP2's correction to quadruple zeta. A member may never have been made. The check that follows covers only the members that are marked as within it. On 30 measured transition metals' bond enthalpies (nearly all to F, Cl or methyl, and none of them to Zr or Hf), ωB97M-V is off by a mean of 18 kJ/mol (4.8%), and passes the marks that were set beforehand."], "members": [{"member": "HfCp(NEt2)3 (Z = Cp)", "ωB97M-V": 372.7, "PBE0-D3(BJ)": 351.3, "r²SCAN-D4": 341.3, "ωB97M(2)": 379.1}, {"member": "Hf(MeCp)(NEt2)3 (Z = MeCp, methylcyclopentadienyl)", "ωB97M-V": 374.6, "PBE0-D3(BJ)": 351.3, "r²SCAN-D4": 341.1, "ωB97M(2)": 379.6}, {"member": "Hf(NEt2)4 (Z = NEt2, diethylamido)", "ωB97M-V": 398.0, "PBE0-D3(BJ)": 375.1, "r²SCAN-D4": 360.0, "ωB97M(2)": 397.2}], "agreement": {"margin": 4.0, "all methods": {"on_each_member's_sign": {"agree": 3, "disagree": 0}, "on_each_pair's_order": {"agree": 2, "disagree": 0, "too_close_to_tell": 1}}, "PBE0-D3(BJ) against ωB97M-V": {"on_each_member's_sign": {"agree": 3, "disagree": 0}, "on_each_pair's_order": {"agree": 2, "disagree": 0, "too_close_to_tell": 1}, "mean_difference": -22.5, "mean_absolute_difference_as_percent_of_the_mean_size": 5.9, "mean_absolute_difference_in_changes_between_members_as_percent_of_their_mean_size": 7.5}, "r²SCAN-D4 against ωB97M-V": {"on_each_member's_sign": {"agree": 3, "disagree": 0}, "on_each_pair's_order": {"agree": 2, "disagree": 0, "too_close_to_tell": 1}, "mean_difference": -34.3, "mean_absolute_difference_as_percent_of_the_mean_size": 9.0, "mean_absolute_difference_in_changes_between_members_as_percent_of_their_mean_size": 26.1}, "ωB97M(2) against ωB97M-V": {"on_each_member's_sign": {"agree": 3, "disagree": 0}, "on_each_pair's_order": {"agree": 2, "disagree": 0, "too_close_to_tell": 1}, "mean_difference": 3.53, "mean_absolute_difference_as_percent_of_the_mean_size": 1.1, "mean_absolute_difference_in_changes_between_members_as_percent_of_their_mean_size": 28.5}}}, {"quantity": "the length of the bond that breaks, in Å", "methods_and_checks": ["Relaxed in PBE0-D3(BJ), in the DFT code. On 33 measured gas-phase bond lengths, PBE0-D3(BJ) is off by a mean of 0.009 Å (0.5%), and passes the marks that were set beforehand."], "members": [{"member": "HfCp(NEt2)3 (Z = Cp)", "PBE0-D3(BJ)": 2.058}, {"member": "Hf(MeCp)(NEt2)3 (Z = MeCp, methylcyclopentadienyl)", "PBE0-D3(BJ)": 2.063}, {"member": "Hf(NEt2)4 (Z = NEt2, diethylamido)", "PBE0-D3(BJ)": 2.05}]}]}